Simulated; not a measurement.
{"formula": "V2Pd2Pt", "space_group": "Cmmm", "property": "orbital make-up of the electronic states", "method": {"name": "r²SCAN, with Löwdin's projections of the states", "program": "our DFT code", "known_error": "In our tests on 61 crystals, our DFT code and VASP agreed within 0.05 eV on a centre and 1 point on a share nine times in ten, but another choice of orbitals often changes a share by 10 to 60% of itself, and typically moves a centre by 0.1 eV, or by 0.3 for an early metal's d and 0.7 for a metal's p."}, "notes": ["Our DFT code projects the states on free atoms' orbitals, made orthogonal by Löwdin's method, and our own script averages over energy, so counts and shares are approximate.", "A shell's centre is the mean energy of the middle 80% of its filled states, over all its element's atoms, and its marks are the means around their 10% and 90% points. Its count includes its share of the bonds, so a formally empty shell has one too.", "Energies are from the Fermi level, and states are counted down to −12 eV, or −17 for V 3d. A shell may have gaps between its marks, so its centre is a mean and needn't be a level. Weight in a distant band can pull a mark far out, and the centre too.", "Densities of states are of both spins, and are converged to about 5%, except beside narrow peaks and in dips. Those at the Fermi level are averaged over about 0.1 eV, so beside a steep edge they take in its tail.", "The rest of the states lies in shells that aren't named, such as most elements' outer s, or in no orbital, as between the atoms. Most metals' empty p shells aren't projected on, so their neighbours' counts and shares take in part of that weight.", "These states are calculated without spin–orbit coupling, which would split Pt 5d.", "The remaining notes are on the crystal's structure and ground state.", "r²SCAN can give a metal moments that are too large, or that the real one lacks, and can choose the wrong order."], "values": {"filled_shells": {"V 3d": {"electrons_per_atom": 3.8, "centre_eV": -1.85, "lower_mark_eV": -4.9, "upper_mark_eV": -0.3}, "Pd 4d": {"electrons_per_atom": 9.3, "centre_eV": -3.25, "lower_mark_eV": -4.8, "upper_mark_eV": -1.4}, "Pt 5d": {"electrons_per_atom": 8.8, "centre_eV": -4.37, "lower_mark_eV": -6.2, "upper_mark_eV": -2.2}}, "states_at_the_fermi_level_per_eV_per_atom": 0.8, "mean_states_per_eV_per_atom_in_ranges_from_the_fermi_level": {"−1.5 to 0 eV": 0.99, "−0.3 to 0 eV": 0.8, "0 to 0.3 eV": 0.91, "0 to 1.5 eV": 0.73}, "shares_at_the_fermi_level_percent": {"V 3d": 65, "Pd 4d": 18, "Pt 5d": 6, "the rest": 12}, "states_at_the_fermi_level_per_eV_per_atom_of_its_element": {"V 3d": 1.3, "Pd 4d": 0.36, "Pt 5d": 0.23}}, "structure": {"cell": {"a": 2.717, "b": 19.897, "c": 2.719}, "sites": [["V", "4i", 0, 0.097, 0], ["Pd", "4j", 0, 0.3106, 0.5], ["Pt", "2c", 0.5, 0, 0.5]], "relaxed_in": "r²SCAN", "starting_structure": "a calculated one from the Alexandria database"}, "ground_state": {"method": "r²SCAN", "program": "our DFT code", "energy_above_hull_meV_per_atom": 90, "magnetic_order": "antiferromagnetic"}, "notes_on_the_results": {"notes": ["Within 1.5 eV of the Fermi level the density of states, per eV and atom and averaged over about 0.1 eV, is highest (1.25) at −0.65 eV. Within 1.5 eV of the Fermi level it is lowest (0.39) at +1.20 eV."]}, "run_times": {"this_property": ["Our DFT code, r²SCAN single point with density of states (10 atoms, 324 k-points, 2,023-point k-mesh for the density of states, spin-polarised): 46 s on 16 vCPUs (AMD EPYC)."]}}